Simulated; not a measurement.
{"formula": "CrSi2", "space_group": "P6_222", "property": "relaxed structure and ground state", "method": {"name": "LAK", "program": "VASP 6.6.1", "in_general": "The crystal is relaxed with density functional theory in VASP, a plane-wave PAW code, using LAK, a meta-GGA functional, with spin. DFT starts from a learned potential's guess (PET-MAD or PET-OMat) where that lies near the starting structure, and from the starting structure too where the guess goes far. A few collinear magnetic orders are tried wherever a moment survives, and the relaxation keeps the starting symmetry unless such an order lowers it. All this is at 0 K, for perfectly ordered crystals, without zero-point energy, spin–orbit coupling, a Hubbard U or long-range dispersion forces. VASP gives the energies, forces and stresses, and our own optimiser moves the atoms and the cell, with the stress corrected for the finite cutoff."}, "structure": {"cell": {"a": 4.386, "c": 6.335}, "sites": [["Cr", "3c", 0.5, 0, 0], ["Si", "6i", 0.1655, 0.331, 0]], "relaxed_in": "LAK", "starting_structure": "a measured one from the Crystallography Open Database", "before_relaxation": {"space_group": "P6_222", "cell": {"a": 4.422, "c": 6.351}, "sites": [["Cr", "3c", 0.5, 0, 0], ["Si", "6i", 0.1667, 0.3334, 0]]}}, "values": {"volume_Å3_per_atom": 11.73, "density_g_per_cm3": 5.11, "formation_energy_eV_per_atom": -0.08, "band_gap_eV": 0.72, "least_direct_gap_eV": 0.94, "magnetic_order": "none"}, "measured": ["Measured at an unlisted temperature: a = 4.422 Å and c = 6.351 Å (Arkiv foer Kemi, Mineralogi och Geologi, A 11, 1, 1934; COD 1010033). Cells that old were often given in kX units, and so may be 0.2% too short. The relaxed volume is 1.9% smaller. In the measured cell, the relaxed fractional coordinates put every atom within 0.01 Å of its measured place."], "notes_on_the_results": {"notes": ["Relaxed CrSi₂: space group P6_222, 9 atoms in the primitive cell, 11.73 Å³ per atom, 5.11 g/cm³", "Neighbours: Cr has 10 Si (4 at 2.46, 4 at 2.53 and 2 at 2.54 Å) and 4 Cr at 3.04 Å. Si has 5 Si (2 at 2.46, 1 at 2.51 and 2 at 2.54 Å) and 5 Cr (2 at 2.46, 2 at 2.53 and 1 at 2.54 Å).", "Formation energy: −0.080 eV per atom, from antiferromagnetic bcc Cr (space group Im-3m) and Si (space group Fd-3m).", "Magnetism: no moments survive from a start with parallel spins.", "Band gap (LAK): 0.72 eV, indirect, from L to M. The least direct gap is 0.94 eV, at L."]}, "run_times": {"this_calculation": ["VASP, LAK single point, 3 runs (9 atoms): from 66 s (245 k-points) to 2.1 min (75 k-points, spin-polarised, light settings) on 4 vCPUs (Intel Xeon), summing to 4.6 min.", "The learned potential PET-OMat, finite-difference Hessian to precondition DFT's relaxation (9 atoms): 10 s on 4 vCPUs (AMD EPYC).", "VASP, LAK relaxation (9 atoms, 108 k-points, 3 steps): 2.2 min on 4 vCPUs (Intel Xeon).", "VASP, LAK single point with band energies (9 atoms, 245 k-points, bands at 140 k-points): 5.6 min on 4 vCPUs (Intel Xeon).", "Together these used 50 vCPU-minutes."]}}